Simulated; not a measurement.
{"formula": "Cu2GaAlSe4", "space_group": "I-4", "property": "Seebeck coefficient against doping and temperature", "of": {"carriers": "electrons"}, "method": {"name": "Boltzmann equation at a constant relaxation time, on HSE06's bands with spin–orbit coupling, as our own script fitted them to its levels and r²SCAN's", "program": "The DFT code and BoltzTraP2 26.3.1", "known_error": "In our tests on 16 doped crystals with gaps under 1 eV in r²SCAN, it missed 66 measured coefficients by 20 μV/K in the median, and nine in ten by under 70."}, "notes": ["BoltzTraP2 interpolated the bands from 239 k-points that symmetry leaves distinct, and misses further points near the edges by about 2 meV.", "Each mass is that of one parabolic band with as many electrons and the same conductivity or Seebeck coefficient.", "The values without an axis are for grains of all orientations side by side.", "While one sign of carrier conducts, the coefficient depends on how the relaxation time changes with energy, and not on its length. The second set of values has scattering in proportion to the density of states, which in doped crystals missed measurements by more, nearly always falling short, and sometimes had the wrong sign.", "Doping only moves the Fermi level in the static crystal's bands, which is crude at 10²¹ per cm³. Phonon drag and polarons are left out, and whether the crystal can be so doped or so heated isn't calculated.", "The remaining notes are on the crystal's structure and ground state.", "r²SCAN puts Cu's and Ag's filled d levels too high, so such a compound's gap is typically 0.6 to 1.1 eV too narrow, and can close."], "caution": "Some of these results are doubtful; see the notes after them.", "structure": {"cell": {"a": 5.603, "c": 11.068}, "sites": [["Cu", "2a", 0, 0, 0], ["Cu", "2c", 0, 0.5, 0.25], ["Ga", "2b", 0, 0, 0.5], ["Al", "2d", 0, 0.5, 0.75], ["Se", "8g", 0.2483, 0.2494, 0.8741]], "relaxed_in": "r²SCAN", "starting_structure": "a calculated one from the Materials Project"}, "values": {"net_doping_per_cm3": [1e+18, 1e+19, 1e+20, 1e+21], "seebeck_coefficient_microvolt_per_K": {"300 K": [-250, -91, -25, null], "600 K": [-340, -159, -55, null], "900 K": [-399, -211, -91, null]}, "seebeck_coefficient_with_scattering_by_density_of_states_microvolt_per_K": {"300 K": [-200, -56, -3, null], "600 K": [-284, -108, -2, null], "900 K": [-335, -148, -10, null]}, "seebeck_coefficient_by_axis_microvolt_per_K": {"a": {"300 K": [-250, -92, -25, null], "600 K": [-340, -160, -56, null], "900 K": [-400, -212, -93, null]}, "c": {"300 K": [-250, -91, -24, null], "600 K": [-339, -158, -53, null], "900 K": [-397, -209, -85, null]}}, "conductivity_over_relaxation_time_1e18_per_ohm_m_s": {"300 K": [0.18, 1.7, 12, null], "600 K": [0.17, 1.6, 11, null], "900 K": [0.15, 1.5, 11, null]}, "conductivity_over_relaxation_time_by_axis_1e18_per_ohm_m_s": {"a": {"300 K": [0.18, 1.7, 12, null], "600 K": [0.17, 1.6, 12, null], "900 K": [0.15, 1.5, 11, null]}, "c": {"300 K": [0.18, 1.7, 11, null], "600 K": [0.17, 1.6, 11, null], "900 K": [0.15, 1.4, 10, null]}}, "undoped_seebeck_coefficient_microvolt_per_K": {"900 K": -667}, "undoped_seebeck_coefficient_with_scattering_by_density_of_states_microvolt_per_K": {"900 K": -964}, "undoped_seebeck_coefficient_by_axis_microvolt_per_K": {"a": {"900 K": -681}, "c": {"900 K": -639}}, "undoped_conductivity_over_relaxation_time_1e18_per_ohm_m_s": {"900 K": 9.7e-05}, "undoped_conductivity_over_relaxation_time_by_axis_1e18_per_ohm_m_s": {"a": {"900 K": 9.7e-05}, "c": {"900 K": 9.7e-05}}, "undoped_carriers_of_each_sign_per_cm3": {"900 K": 530000000000000.0}, "fermi_level_above_the_conduction_band_bottom_eV": {"300 K": [0.0, 0.1, 0.42, null], "600 K": [-0.07, 0.08, 0.4, null], "900 K": [-0.16, 0.04, 0.37, null]}, "conductivity_mass_in_electron_masses": {"300 K": [0.15, 0.17, 0.24, null], "600 K": [0.17, 0.18, 0.25, null], "900 K": [0.18, 0.19, 0.26, null]}, "seebeck_mass_in_electron_masses": {"300 K": [0.15, 0.15, 0.18, null], "600 K": [0.15, 0.15, 0.2, null], "900 K": [0.16, 0.16, 0.23, null]}, "highest_power_factor_over_relaxation_time_1e10_W_per_m_K2_s": {"300 K": 1.5, "600 K": 4.7, "900 K": 12}, "doping_at_that_power_factor_per_cm3": {"300 K": 5e+18, "600 K": 2e+20, "900 K": 2e+20}, "seebeck_coefficient_at_that_power_factor_microvolt_per_K": {"300 K": -136, "600 K": -55, "900 K": -84}, "with_a_coefficient_of_at_least_100_microvolt_per_K": {"highest_power_factor_over_relaxation_time_1e10_W_per_m_K2_s": {"600 K": 4.1, "900 K": 8.1}, "doping_at_that_power_factor_per_cm3": {"600 K": 1e+19, "900 K": 7e+19}, "seebeck_coefficient_at_that_power_factor_microvolt_per_K": {"600 K": -136, "900 K": -101}}, "gap_of_these_bands_eV": 1.73}, "ground_state": {"method": "r²SCAN", "program": "dft", "energy_above_hull_meV_per_atom": 1, "magnetic_order": "none"}, "notes_on_the_results": {"notes": ["The bands are r²SCAN's, corrected by a fit to HSE06's own levels at 36 k-points. Near the edges the fit misses a point that is left out of it by about 3 meV, on average.", "The bands have a gap of 1.73 eV, against a gap of 0.96 eV in r²SCAN with spin–orbit coupling.", "Within 0.3 eV of their bottom, the conduction bands have minima at Γ (one valley).", "The undoped values hang on the gap, and the coefficient above all on the assumption that electrons and holes have the same relaxation time. At 900 K they hold only for a perfect crystal, since a real one's defects can outnumber so few carriers. At 900 K the coefficient can be tens of μV/K off, since the sums count no state over 18 kT from the Fermi level. At 300 and 600 K the gap is too wide for the sums to give them.", "A null Seebeck coefficient at one doping is where the Fermi level would lie over 0.5 eV beyond the gap, which wasn't calculated.", "The highest power factor is sought among the dopings of 10¹⁷ to 10²¹ per cm³ that give the coefficient the carriers' own sign, and leave the Fermi level within 0.5 eV of the gap. At 600 and 900 K it is still rising at one of those limits. At 600 and 900 K its coefficient is under 100 μV/K in size, so the carriers' own conduction of heat would leave a poor thermoelectric."]}, "run_times": {"this_property": ["r²SCAN+SOC single point with band energies, 6 runs (8 atoms, 5×5×5 k-mesh): from 14 s (bands at 6 k-points) to 38 s (bands at 102 k-points) on 16 vCPUs (AMD EPYC), summing to 2.3 min.", "Gaussian-process model of a hybrid's correction to the bands, 3 runs: 1 to 2 s each on 4 vCPUs (AMD EPYC), summing to 4 s.", "HSE06+SOC single point with band energies, 2 runs (8 atoms, 3×3×3 k-mesh, light settings): 2.2 min (bands at 12 k-points) and 3.4 min (bands at 18 k-points) on 16 vCPUs (AMD EPYC).", "BoltzTraP2, band interpolation and Boltzmann transport (8 atoms, 12 bands, 239 irreducible k-points): 20 s on 4 vCPUs (AMD EPYC).", "BoltzTraP2, band interpolation and search for valleys (8 atoms, 12 bands, 239 irreducible k-points): 13 s on 4 vCPUs (AMD EPYC).", "Together these used 2.2 vCPU-hours."]}}